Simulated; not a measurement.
{"conductor": "TiN (rock salt)", "space_group": "Fm-3m (225)", "shape": "a free-standing wire along [100]", "atoms_in_the_bare_cut's_repeat": "Ti12N12", "nominal_diameter_nm_at_r²SCAN's_lattice": 0.83, "series": ["The wires of TiN (rock salt) along [100]", "Conductors' bare wires of about 0.8 nm in diameter"], "about": "The ballistic conductance counts the channels that are open along the current, with the atoms at rest. It's the most that this perfect periodic structure could pass, with ideal contacts, and isn't a resistivity: a real line conducts far less once it's longer than a mean free path, and roughness can scatter its surface's states most.", "method": "Plane-wave PAW DFT in VASP, in r²SCAN, PBEsol and RPBE, at 450 eV, with the datasets N and Ti_pv, about 11 Å of vacuum and no dipole correction. The structure is r²SCAN's, and in PBEsol and RPBE it's scaled evenly to that method's own bulk volume, without being relaxed again. The self-consistent run, which gives the work function, has a Gaussian smearing of 0.06 eV, and k-points that span 60 Å or more. In its fixed potential we took the bands and their slopes at 39 k-points in r²SCAN, on a mesh that is 3 times as fine near the Fermi level. Our own script then continued each level linearly across its cell of that mesh, found the chemical potential at 300 K, and averaged the number of open channels over the electrons' energies. The bulk's values are calculated likewise, along the same direction. The nominal diameter and cross-section are those of a cylinder that holds the conductor's atoms at the bulk's mean volume for an atom. The excess energy is at 0 K, over as much of the bulk crystal as its atoms make. 1 fΩ m² is 10⁻¹⁵ Ω m², and one quantum is 77.5 µS.", "structure_found_by": "Of the round cuts of about this diameter through the crystal, we took the one that breaks the fewest bonds for its girth and keeps near the formula, by a count of bonds and not by DFT. It keeps r²SCAN's bulk lattice along its axis, in the shortest repeat. PBEsol relaxed all its atoms, both as cut and from a shaken start with no symmetry. The shaken one ended no lower, to within 8 meV, so r²SCAN then relaxed the other. Longer repeats and other packings weren't searched, so it needn't be the lowest form, and a real wire might reconstruct or break up. r²SCAN's relaxation has 0.1 eV of smearing, and k-points that span 40 Å or more. With those it also tried a start with parallel moments and one with mixed signs. No moment of 0.1 μB stayed that lowers the cell by 3 meV, so the final runs start with no spin. r²SCAN was also searched again with its final run's settings, from parallel and mixed moments, and the lowest settled state is taken if it's over 3 meV lower, in that method alone and with no further relaxation.", "tests": "Our sums gave free electrons' exact conductance within 1% in one, two and three dimensions, but they can miscount at a node or a small gap, usually upwards, unless the mesh there is very fine. Several metals' bulk conductances are within about 1% of those that a second code, our DFT code, gave by another method, and CoSi's and CuAl2's within 3%. A finer mesh moved most tested bulks' by at most about 1%. In six wires, of Cu, Ru, Mo, NiAl, CoSi and NbAs, a cutoff of 600 eV, 5 Å more vacuum or denser k-points in the self-consistent run moved r²SCAN's conductance by at most 1.3%, its excess energy by 0.2% and its work function by 0.09 eV (2%). Two other settings matter more. ", "lab_check": "The conductance hasn't been checked against measurements. The work functions missed our check, on 24 clean faces of ten elements, in films of 1.5 nm or more, against Derry, Kern and Worth's recommended values (as arXiv:1902.07811 quotes them). On average r²SCAN's were 0.28 eV (5.9%) off, PBEsol's 0.20 eV (4.2%) and RPBE's 0.41 eV (8.7%), mostly too low, where our mark was 5%. Their changes between faces were 38 to 43% off, against a mark of 35%, though about 89% had the right sign.", "results": {"r²SCAN": {"ballistic_conductance_along": {"[100]": {"in_quanta_of_2e2_over_h": 7.97, "per_area_of_the_cross_section_per_fOhm_m2": 1.15, "the_bulk's_per_fOhm_m2": 1.13, "over_the_bulk's": 1.02, "quanta_with_the_chemical_potential_shifted_by_eV": {"-0.2": 6.86, "-0.1": 7.49, "+0.1": 7.99, "+0.2": 7.96}, "conductivity_over_the_bulk's_if_all_states_had_one_lifetime": 0.908}}, "density_of_states_at_the_chemical_potential_per_eV_and_atom_of_the_conductor": 0.34, "the_bulk's_density_of_states": 0.409, "work_function_eV": 2.64, "excess_energy_eV_per_atom": 0.543, "excess_energy_per_nominal_surface_J_m2": 1.9}, "PBEsol": {"lengths_scaled_by": 0.9933, "ballistic_conductance_along": {"[100]": {"in_quanta_of_2e2_over_h": 7.97, "per_area_of_the_cross_section_per_fOhm_m2": 1.16, "the_bulk's_per_fOhm_m2": 1.13, "over_the_bulk's": 1.03, "quanta_with_the_chemical_potential_shifted_by_eV": {"-0.2": 6.48, "-0.1": 7.49, "+0.1": 7.99, "+0.2": 7.97}, "conductivity_over_the_bulk's_if_all_states_had_one_lifetime": 0.876}}, "density_of_states_at_the_chemical_potential_per_eV_and_atom_of_the_conductor": 0.349, "the_bulk's_density_of_states": 0.404, "work_function_eV": 2.8, "excess_energy_eV_per_atom": 0.542, "excess_energy_per_nominal_surface_J_m2": 1.92}, "RPBE": {"lengths_scaled_by": 1.0095, "ballistic_conductance_along": {"[100]": {"in_quanta_of_2e2_over_h": 7.98, "per_area_of_the_cross_section_per_fOhm_m2": 1.13, "the_bulk's_per_fOhm_m2": 1.1, "over_the_bulk's": 1.03, "quanta_with_the_chemical_potential_shifted_by_eV": {"-0.2": 6.52, "-0.1": 7.46, "+0.1": 7.99, "+0.2": 7.98}, "conductivity_over_the_bulk's_if_all_states_had_one_lifetime": 0.891}}, "density_of_states_at_the_chemical_potential_per_eV_and_atom_of_the_conductor": 0.37, "the_bulk's_density_of_states": 0.44, "work_function_eV": 2.64, "excess_energy_eV_per_atom": 0.397, "excess_energy_per_nominal_surface_J_m2": 1.36}}, "agreement_on_the_conductance_per_area": {"[100]": {"range_across_methods_as_percent_of_their_mean": 3, "it_is": "within 3% of the bulk's in at least one method"}}, "inside_the_wire": {"about": "In r²SCAN. The shares of the conductance along [100] weigh each state by its projections on the atoms' spheres, which favour d orbitals.", "a_bond_joins_atoms_of_the_ideal_cut_within_A": 2.54, "percent_of_the_bulk's_bonds_lost": 19, "mean_change_in_a_bond's_length_percent": -1.2, "widest_distance_across_between_nuclei_A": 7.5, "percent_of_atoms_that_lost_a_bond": 83, "percent_of_the_conductance_on_those": 82}, "structure_in_r²SCAN": {"repeat_A": [[4.2346, 0.0, 0.0]], "currents'_directions": {"[100]": [1.0, 0.0, 0.0]}, "atoms_A": [["Ti", 0.0, 3.86, 7.265], ["N", 2.117, 3.911, 7.315], ["Ti", 2.117, 5.44, 8.843], ["N", 0.0, 5.389, 8.793], ["Ti", 2.117, 5.348, 5.933], ["Ti", 2.118, 2.529, 8.752], ["N", 0.0, 5.469, 5.761], ["N", 0.0, 2.357, 8.875], ["Ti", 0.0, 6.771, 7.356], ["Ti", 0.0, 3.952, 10.175], ["N", 2.117, 6.943, 7.233], ["N", 2.118, 3.831, 10.347], ["Ti", 2.117, 2.449, 5.854], ["N", 0.0, 2.317, 5.721], ["Ti", -0.001, 3.916, 4.572], ["Ti", 0.0, 6.851, 10.254], ["Ti", 0.0, 1.171, 7.32], ["N", 2.117, 3.926, 4.382], ["N", 2.117, 6.983, 10.387], ["N", 2.117, 0.978, 7.331], ["Ti", 2.117, 8.129, 8.788], ["Ti", 2.118, 5.384, 11.536], ["N", 0.0, 8.322, 8.777], ["N", 0.0, 5.374, 11.726]]}, "run_times": ["r²SCAN relaxation of a bulk crystal, in VASP, 2 runs (2 atoms): 19 to 41 s each on 16 vCPUs (AMD EPYC).", "r²SCAN bands of a bulk crystal, in VASP (2 atoms): 343 s on 16 vCPUs (Intel Xeon).", "PBEsol relaxation of a bulk crystal, in VASP, 2 runs (2 atoms): 12 to 13 s each on 16 vCPUs (AMD EPYC, Intel Xeon).", "PBEsol bands of a bulk crystal, in VASP (2 atoms): 87 s on 16 vCPUs (Intel Xeon).", "RPBE relaxation of a bulk crystal, in VASP, 2 runs (2 atoms): 11 to 15 s each on 16 vCPUs (AMD EPYC, Intel Xeon).", "RPBE bands of a bulk crystal, in VASP (2 atoms): 105 s on 16 vCPUs (Intel Xeon).", "PBEsol relaxation of a wire, in VASP, 2 runs (24 atoms): 420 to 478 s each on 32 vCPUs (AMD EPYC, Intel Xeon).", "r²SCAN relaxation of a wire, in VASP (24 atoms): 459 s on 32 vCPUs (AMD EPYC).", "r²SCAN single point of a wire, in VASP, 4 runs (24 atoms): 358 to 1,572 s each on 32 vCPUs (AMD EPYC, Intel Xeon).", "r²SCAN bands of a wire, in VASP (24 atoms): 1,000 s on 32 vCPUs (AMD EPYC).", "r²SCAN single point of a bulk crystal, in VASP (2 atoms): 59 s on 16 vCPUs (AMD EPYC).", "PBEsol bands of a wire, in VASP (24 atoms): 542 s on 32 vCPUs (Intel Xeon).", "PBEsol single point of a bulk crystal, in VASP (2 atoms): 29 s on 16 vCPUs (Intel Xeon).", "RPBE bands of a wire, in VASP (24 atoms): 761 s on 32 vCPUs (AMD EPYC).", "RPBE single point of a bulk crystal, in VASP (2 atoms): 34 s on 16 vCPUs (Intel Xeon)."]}